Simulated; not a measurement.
{"formula": "LiYb4AuO8", "space_group": "Cmmm", "property": "effective masses", "method": {"name": "r²SCAN without spin–orbit coupling or phonons, as the bare bands' conductivity masses, averaged over each edge's carriers at 300 K", "program": "The DFT code and BoltzTraP2 26.3.1"}, "notes": ["A carrier's mass is the harmonic mean over directions.", "The distance to the next band is the least at one k-point, among the states within 0.1 eV of the edge.", "Spin–orbit coupling on its heavy atoms can change the masses markedly.", "The moments are held in their order, which a real crystal may have lost at 300 K. Another order, even of nearly the same energy, can halve or double a heavy mass.", "Values are capped at 50 mₑ. A heavier mass is only rough, and the interpolation's noise can make it far too light.", "The remaining notes are on the crystal's structure and ground state.", "r²SCAN binds trivalent Yb too weakly, by about 0.6 eV for each Yb atom beyond its usual error, and divalent YbCl₂ by 0.4, in our tests against measurement. It also puts Yb's filled 4f levels too high, which narrows the gap of a compound of divalent Yb or closes it.", "Beside the open 4f shell of trivalent Ce, Eu or Yb, the gap in r²SCAN usually opens at the 4f levels, and was 4 to 8 times too narrow in our tests on five oxides.", "r²SCAN can choose the wrong magnetic order, or give one to a crystal that really has none."], "caution": "Some of these results are doubtful; see the notes after them.", "structure": {"cell": {"a": 5.447, "b": 11.378, "c": 5.446}, "sites": [["Li", "2a", 0, 0, 0], ["Yb", "4i", 0, 0.3485, 0], ["Yb", "4j", 0, 0.1517, 0.5], ["Au", "2c", 0.5, 0, 0.5], ["O", "8m", 0.25, 0.25, 0.2498], ["O", "8o", 0.2452, 0, 0.2452]], "relaxed_in": "r²SCAN", "starting_structure": "a guess, made by putting other elements into another crystal's structure, and relaxing or resizing it with learned potentials"}, "values": {"electron_mass_mₑ": 25, "electron_masses_by_direction_mₑ": {"along a": 17, "along c": 21, "along b": "over 50"}, "electron_density_of_states_mass_mₑ": 15, "effective_density_of_conduction_states_at_300_K_per_cm3": 1.4e+21, "distance_to_the_next_conduction_band_of_its_spin_eV": 0.0, "hole_mass_mₑ": 3.1, "hole_masses_by_direction_mₑ": {"along a": 2.0, "along c": 2.0, "along b": "over 50"}, "hole_density_of_states_mass_mₑ": 6.8, "effective_density_of_valence_states_at_300_K_per_cm3": 4.4e+20, "distance_to_the_next_valence_band_of_its_spin_eV": 0.0}, "ground_state": {"method": "r²SCAN", "program": "dft", "energy_above_hull_meV_per_atom": 72, "magnetic_order": "antiferromagnetic"}, "notes_on_the_results": {"notes": ["Electrons: 17.3 mₑ along a, 20.8 along c and 61 along b, with a harmonic mean of 24.5. Their density-of-states mass, with all bands and valleys, is 14.8 mₑ. At the edge's own wavevector, the next band of its spin lies 0.09 eV higher. Among the states within 0.1 eV of the edge, that vertical distance falls to zero.", "Holes: 2.03 mₑ along a, 2.05 along c and 1200 along b, with a harmonic mean of 3.06. Their density-of-states mass, with all bands and valleys, is 6.77 mₑ. Two bands of one spin meet at the edge, to within 5 meV.", "The gap of these bands, 0.57 eV, is well under HSE06's, 3.84, so their edges may be other states than the real ones, or have other shapes.", "The magnetic cell is twice as large as the crystal's primitive cell. That folds the bands, so the next band can be the same one, brought from another wavevector.", "The remaining notes are on the crystal's structure and ground state.", "The ground state's band edges weren't searched for again with spin–orbit coupling, so its gap with that may be too wide."], "on_the_method": {"known_error": "We have no test on magnets or on bands as narrow as its electrons' and holes', whose masses depend strongly on the functional, and whose real carriers often hop as small polarons."}}, "run_times": {"this_property": ["r²SCAN single point with band energies, 8 runs (28 atoms, 128 k-points, spin-polarised): from 57 s (bands at 115 k-points) to 2.8 min (bands at 160 k-points) on 16 vCPUs, summing to 15 min.", "BoltzTraP2, band interpolation and Boltzmann transport (28 atoms, 22 bands, 460 irreducible k-points): 7 s on 4 vCPUs (Intel Xeon).", "Together these used 4.0 vCPU-hours."]}}